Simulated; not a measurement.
{"formula": "Y6SbAs2P3", "space_group": "C2/m", "property": "Bader charges", "method": {"name": "r²SCAN, with Bader's analysis of the density", "program": "our DFT code", "known_error": "In our tests on over 100 crystals, our DFT code's and VASP's mean charges of an element differed by 0.01 e in the median, and by about 0.3 e at most, in perchlorates, where our DFT code's match a calculation with all the electrons."}, "notes": ["Sites are numbered by element in the order of the structure's list, and are given only where an element's atoms differ by 0.05 e or more.", "A Bader charge is not an oxidation state: in a salt it's usually smaller, and in an alloy it also counts how the atoms share the space.", "Our own script averages the atoms' charges, and gives any maximum of the density on a bond between two like atoms of a non-metal or metalloid to those atoms.", "Electrons between the atoms, as in an electride, count as an atom's unless the density has a maximum there.", "The values leave out spin–orbit coupling."], "values": {"mean_charges_e": {"Y": 1.83, "Sb": -1.65, "As": -1.82, "P": -1.89}, "charges_of_unlike_sites_e": {"Y1": 1.85, "Y2": 1.83, "Y3": 1.8}, "mean_basin_volumes_Å3": {"Y": 15.5, "Sb": 38.3, "As": 33.9, "P": 32.0}}, "structure": {"cell": {"a": 17.949, "b": 4.101, "c": 8.253, "beta": 103.42}, "sites": [["Y", "4i", 0.1666, 0, 0.5865], ["Y", "4i", 0.1729, 0, 0.0834], ["Y", "4i", 0.4989, 0, 0.266], ["Sb", "2a", 0, 0, 0], ["As", "4i", 0.333, 0, 0.6656], ["P", "2c", 0, 0, 0.5], ["P", "4i", 0.3338, 0, 0.1681]], "relaxed_in": "r²SCAN", "starting_structure": "a calculated one from the Alexandria database"}, "ground_state": {"method": "r²SCAN", "program": "our DFT code", "energy_above_hull_meV_per_atom": 28, "magnetic_order": "none"}, "run_times": {"this_property": ["Our DFT code, r²SCAN single point with Bader charges (12 atoms, 288 k-points): 13 s on 16 vCPUs (AMD EPYC)."]}}